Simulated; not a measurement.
{"formula": "CuNb3O8", "space_group": "P2_1/c", "property": "relaxed structure and ground state", "method": {"name": "vdW-DF-cx", "program": "VASP 6.6.1", "in_general": "The crystal is relaxed with density functional theory in VASP, a plane-wave PAW code, using vdW-DF-cx, a nonlocal van der Waals functional, with spin. DFT starts from a learned potential's guess (PET-MAD or PET-OMat) where that lies near the starting structure, and from the starting structure too where the guess goes far. A few collinear magnetic orders are tried wherever a moment survives, and the relaxation keeps the starting symmetry unless such an order lowers it. All this is at 0 K, for perfectly ordered crystals, without zero-point energy, spin–orbit coupling or a Hubbard U. VASP gives the energies, forces and stresses, and our own optimiser moves the atoms and the cell, with the stress corrected for the finite cutoff."}, "structure": {"cell": {"a": 7.491, "b": 5.051, "c": 15.244, "beta": 107.37}, "sites": [["Cu", "4e", 0.2468, 0.2462, 0.0819], ["Nb", "4e", 0.0141, 0.7483, 0.1637], ["Nb", "4e", 0.2452, 0.752, 0.4235], ["Nb", "4e", 0.4915, 0.2403, 0.3326], ["O", "4e", 0.0064, 0.0745, 0.0983], ["O", "4e", 0.086, 0.578, 0.7849], ["O", "4e", 0.1476, 0.0781, 0.4542], ["O", "4e", 0.2357, 0.6057, 0.1556], ["O", "4e", 0.2754, 0.0757, 0.8449], ["O", "4e", 0.352, 0.6029, 0.5386], ["O", "4e", 0.4152, 0.0754, 0.2171], ["O", "4e", 0.459, 0.5726, 0.8998]], "relaxed_in": "vdW-DF-cx", "starting_structure": "a calculated one from the Materials Project", "before_relaxation": {"space_group": "P2_1/c", "cell": {"a": 7.662, "b": 5.101, "c": 15.563, "beta": 107.17}, "sites": [["Cu", "4e", 0.2339, 0.2418, 0.0778], ["Nb", "4e", 0.0171, 0.7404, 0.1649], ["Nb", "4e", 0.2486, 0.7458, 0.4241], ["Nb", "4e", 0.492, 0.2355, 0.3327], ["O", "4e", 0.0027, 0.067, 0.0993], ["O", "4e", 0.0844, 0.585, 0.784], ["O", "4e", 0.1484, 0.0722, 0.4522], ["O", "4e", 0.2338, 0.5978, 0.1534], ["O", "4e", 0.2803, 0.0804, 0.8453], ["O", "4e", 0.348, 0.5996, 0.5389], ["O", "4e", 0.4165, 0.0695, 0.2192], ["O", "4e", 0.4578, 0.5749, 0.9]]}}, "values": {"volume_Å3_per_atom": 11.47, "density_g_per_cm3": 5.67, "formation_energy_eV_per_atom": -2.438, "band_gap_eV": 0.79, "least_direct_gap_eV": 0.88, "magnetic_order": "none"}, "notes_on_the_results": {"notes": ["Relaxed CuNb₃O₈: space group P2_1/c, 48 atoms in the primitive cell, 11.47 Å³ per atom, 5.67 g/cm³", "Neighbours: Cu has 6 O at 2.06 to 2.32 Å [CuO₆ octahedron, uneven bonds, angles 78 to 102°]. Nb1 has 6 O (5 at 1.85 to 2.06 and 1 at 2.31 Å) [NbO₆ octahedron, uneven bonds, angles 76 to 104°]. Nb2 and Nb3 have 6 O at 1.86 to 2.26 Å [NbO₆ octahedron, uneven bonds, angles 77 to 106°]. O1, O3 and O7 have 2 Nb at 1.88 to 2.06 Å and 1 Cu at 2.06 to 2.24 Å. O2 and O5 have 3 Nb at 1.92 to 2.31 Å. O4 and O6 have 2 Nb (1 at 1.85 to 1.86 and 1 at 2.11 to 2.12 Å) and 1 Cu at 2.12 to 2.15 Å. O8 has 2 Nb at 1.94 and 1.96 Å (135° apart) and 1 Cu at 2.32 Å. The shortest Cu–Nb distance is 3.20 Å and Nb–Nb 3.21 Å.", "Formation energy: −2.438 eV per atom, from fcc Cu (space group Fm-3m), bcc Nb (space group Im-3m) and O₂ molecules.", "Magnetism: no moments. No lower state came from starting with parallel or opposed spins.", "Band gap (vdW-DF-cx): 0.79 eV, indirect, from the zone-boundary point k = (0.5, 0.5, −0.5) to a point near k = (0, 0.25, 0). The least direct gap is 0.88 eV, at a point near k = (0, 0.35, 0). Here k is in the reciprocal axes of the conventional cell."]}, "run_times": {"this_calculation": ["The learned potential PET-MAD, first guess at the structure, which DFT may not use (48 atoms): 20 s on 4 vCPUs (Intel Xeon).", "VASP, vdW-DF-cx single point, 5 runs (48 atoms): from 5.2 min (18 k-points, light settings) to 40 min (8 k-points, spin-polarised, light settings) on 32 vCPUs (AMD EPYC), summing to 88 min.", "The learned potential PET-OMat, finite-difference Hessian to precondition DFT's relaxation (48 atoms): 19 s on 4 vCPUs (AMD EPYC).", "VASP, vdW-DF-cx relaxation (48 atoms, 18 k-points, 4 steps): 41 min on 32 vCPUs (AMD EPYC).", "VASP, vdW-DF-cx single point with band energies (48 atoms, 40 k-points, bands at 172 k-points): 91 min on 32 vCPUs (AMD EPYC).", "Together these used 117 vCPU-hours."]}}